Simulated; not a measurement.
{"formula": "Ba3Sr2Sb3", "space_group": "P6_3/mcm", "property": "Bader charges", "method": {"name": "r²SCAN+rVV10, with Bader's analysis of the density", "program": "our DFT code", "known_error": "In our tests on over 100 crystals, our DFT code's and VASP's mean charges of an element differed by 0.01 e in the median, and by about 0.3 e at most, in perchlorates, where our DFT code's match a calculation with all the electrons."}, "notes": ["A Bader charge is not an oxidation state: in a salt it's usually smaller, and in an alloy it also counts how the atoms share the space.", "Our own script averages the atoms' charges, and gives any maximum of the density on a bond between two like atoms of a non-metal or metalloid to those atoms.", "The values leave out spin–orbit coupling.", "The remaining notes are on the crystal's structure and ground state.", "r²SCAN+rVV10 can choose the wrong magnetic order, or give one to a crystal that really has none."], "caution": "The crystal's structure or ground state is in some doubt; see the notes after the results.", "structure": {"cell": {"a": 9.865, "c": 7.526}, "sites": [["Ba", "6g", 0.2546, 0, 0.25], ["Sr", "4d", "1/3", "2/3", 0], ["Sb", "6g", 0.6062, 0, 0.25]], "relaxed_in": "r²SCAN+rVV10", "starting_structure": "a calculated one, made by putting other elements into a structure from the Materials Project or the Crystallography Open Database and relaxing it with the learned potential PET-OMat"}, "values": {"mean_charges_e": {"Ba": 1.13, "Sr": 1.36, "Sb": -1.94}, "mean_basin_volumes_Å3": {"Ba": 33.6, "Sr": 22.4, "Sb": 54.5}, "electrons_outside_the_atoms_per_formula_unit": 0.3}, "ground_state": {"method": "r²SCAN+rVV10", "program": "our DFT code", "energy_above_hull_meV_per_atom": 10, "magnetic_order": "ferromagnetic", "kind_of_order_is_decided_in_this_method": false}, "notes_on_the_results": {"notes": ["The density has maxima away from the nuclei, whose 0.30 electrons per formula unit belong to no atom.", "The basins leave out 3% of the cell, where the density is under 0.001 electrons per bohr³ or belongs to no atom.", "The remaining notes are on the crystal's structure and ground state.", "The magnetic order is undecided, since a rougher run with opposed spins, which are slight within the atomic spheres, ended near or below parallel spins and wasn't followed up.", "In r²SCAN+rVV10, a gap as narrow as this crystal's is often half the real one, or less."]}, "run_times": {"this_property": ["Our DFT code, r²SCAN+rVV10 single point with Bader charges (16 atoms, 80 k-points, spin-polarised): 35 s on 16 vCPUs (AMD EPYC)."]}}